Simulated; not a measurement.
{"formula": "IrIn8Bi2", "space_group": "P-1", "property": "Mössbauer parameters", "of": {"nucleus": "193Ir"}, "method": {"name": "r²SCAN", "program": "dft", "known_error": "These runs use's own PAW data, which differ from the ground state's."}, "notes": ["Spin–orbit coupling is left out, which can move the gradients at and beside Ir, In and Bi. In our tests it moved some heavy elements' by next to nothing, and Bi's in Bi₂Se₃ by over half."], "values": {"sites": {"Ir": {"isomer_shift_mm_per_s": -0.56, "quadrupole_splitting_mm_per_s": 0.81, "Vzz_1e21_V_per_m2": 5.15, "asymmetry": 0.31, "Vzz_axis": "at 29° to its shortest bond (to In)"}}}, "structure": {"cell": {"a": 6.098, "b": 7.271, "c": 7.55, "alpha": 77.49, "beta": 66.84, "gamma": 88.45}, "sites": [["Ir", "1a", 0, 0, 0], ["In", "2i", 0.0567, 0.8625, 0.356], ["In", "2i", 0.183, 0.6546, 0.9889], ["In", "2i", 0.2958, 0.2398, 0.0509], ["In", "2i", 0.4366, 0.0502, 0.6888], ["Bi", "2i", 0.346, 0.4604, 0.3503]], "relaxed_in": "r²SCAN", "starting_structure": "a calculated one from the Alexandria database"}, "ground_state": {"method": "r²SCAN", "program": "dft", "energy_above_hull_meV_per_atom": 70, "magnetic_order": "none"}, "notes_on_the_results": {"notes": ["The parameters are for atoms at rest. Velocities are for the γ ray of 73 keV. The splitting has the sign of eQVzz, for the ground level's tabulated quadrupole moment Q of +751 mb (Stone, IAEA, INDC(NDS)-0833, 2021).", "By Löwdin's projections in the DFT code, Ir's d orbitals hold 8.23 electrons, and dxy + dx²−y² − (dxz + dyz)/2 − dz² is −0.02, with z along the axis of Vzz. These counts move charge from anions to cations, so they compare only between sites with like neighbours, and to about 0.03 electron. A positive imbalance makes Vzz more positive, but uneven p orbitals, which aren't counted, often outweigh it.", "The isomer shift is against Ir metal, from the density at the nucleus by a straight line that is fitted to the measured shifts of 7 sites. So few sites make the known error itself unsure, and five of them are complex ions, which we calculated in salts of our own choice."]}, "run_times": {"this_property": ["r²SCAN single point with electric field gradients (11 atoms, 720 k-points): 62 s on 16 vCPUs (Intel Xeon).", "r²SCAN single point with electric field gradients on a coarser k-mesh as a check (11 atoms, 336 k-points): 98 s on 4 vCPUs (Intel Xeon).", "r²SCAN single point (11 atoms, 336 k-points): 48 s on 16 vCPUs (AMD EPYC).", "Together these used 36 vCPU-minutes."]}}